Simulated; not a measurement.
{"formula": "C3H5F6FeN4O3P", "space_group": "P-1", "property": "effective masses", "method": {"name": "r²SCAN+rVV10 without spin–orbit coupling or phonons, as the bare bands' conductivity masses, averaged over each edge's carriers at 300 K", "program": "The DFT code and BoltzTraP2 26.3.1"}, "notes": ["A carrier's mass is the harmonic mean over directions.", "The distance to the next band is the least at one k-point, among the states within 0.1 eV of the edge.", "A density-of-states mass gives the effective density of states at 300 K, and can lie under the conductivity mass where a band isn't parabolic.", "Values are capped at 50 mₑ. A heavier mass is only rough, and the interpolation's noise can make it far too light.", "Coordinates of k are in the reciprocal axes of the conventional cell.", "The remaining notes are on the crystal's structure and ground state.", "In a crystal of molecules, the gap in r²SCAN+rVV10 was typically 35 to 45% narrower than by G₀W₀ in our tests."], "values": {"electron_mass_mₑ": 13, "electron_masses_by_direction_mₑ": {"along b": 6.0, "at 8° from the normal to the bc plane": 14, "normal to the ab plane": "over 50"}, "electron_density_of_states_mass_mₑ": 20, "effective_density_of_conduction_states_at_300_K_per_cm3": 2.3e+21, "conduction_bottom_at": "near k = (0.33, 0.62, 0.01)", "distance_to_the_next_conduction_band_eV": 0.0, "hole_mass_mₑ": 19, "hole_masses_by_direction_mₑ": {"at 11° from [10−1]": 8.3, "at 19° from a": 37, "at 2° from the normal to the ac plane": "over 50"}, "hole_density_of_states_mass_mₑ": 16, "effective_density_of_valence_states_at_300_K_per_cm3": 1.7e+21, "valence_top_at": "zone-boundary point k = (0.5, 0.5, 0.5)", "distance_to_the_next_valence_band_eV": 0.0}, "structure": {"cell": {"a": 7.257, "b": 7.366, "c": 11.902, "alpha": 73.33, "beta": 88.37, "gamma": 61.12}, "sites": [["Fe", "2i", 0.2123, 0.4957, 0.7184], ["C", "2i", 0.3024, 0.3022, 0.9885], ["C", "2i", 0.3609, 0.2199, 0.1149], ["C", "2i", 0.4626, 0.3345, 0.1554], ["P", "1a", 0, 0, 0], ["P", "1f", 0.5, 0, 0.5], ["O", "2i", 0.0222, 0.3224, 0.6137], ["O", "2i", 0.0382, 0.0497, 0.3524], ["O", "2i", 0.4074, 0.596, 0.376], ["N", "2i", 0.0606, 0.7652, 0.6856], ["N", "2i", 0.0968, 0.3839, 0.6653], ["N", "2i", 0.2613, 0.3728, 0.8874], ["N", "2i", 0.4471, 0.4319, 0.6713], ["H", "2i", 0.2173, 0.2422, 0.1553], ["H", "2i", 0.3513, 0.5086, 0.1345], ["H", "2i", 0.3963, 0.6886, 0.8872], ["H", "2i", 0.4698, 0.0442, 0.138], ["H", "2i", 0.5083, 0.2618, 0.2506], ["F", "2i", 0.0171, 0.1185, 0.8661], ["F", "2i", 0.0588, 0.7827, 0.9652], ["F", "2i", 0.2498, 0.9081, 0.037], ["F", "2i", 0.2971, 0.2383, 0.4384], ["F", "2i", 0.3432, 0.9048, 0.5482], ["F", "2i", 0.5006, 0.9384, 0.3799]], "relaxed_in": "r²SCAN+rVV10", "starting_structure": "a measured one from the Crystallography Open Database"}, "ground_state": {"method": "r²SCAN+rVV10", "program": "dft", "energy_above_hull_meV_per_atom": 424, "magnetic_order": "none"}, "notes_on_the_results": {"notes": ["The conduction band comes within 0.02 eV of its bottom at the zone-boundary point k = (0.5, 0.5, 0.5) too.", "Electrons, whose edge lies at a point near k = (0.33, 0.62, 0.01): 5.98 mₑ along b, 14.2 at 8° from the normal to the bc plane and 17000 normal to the ab plane, with a harmonic mean of 12.6. Their band comes within 0.02 eV of that edge at the zone-boundary point k = (0.5, 0.5, 0.5), where the gap counts as direct. Their density-of-states mass, with all bands and valleys, is 20.1 mₑ. Two bands meet at the edge, to within 5 meV.", "Holes, whose edge lies at the zone-boundary point k = (0.5, 0.5, 0.5): 8.34 mₑ at 11° from [10−1], 36.8 at 19° from a and 79 at 2° from the normal to the ac plane, with a harmonic mean of 18.8. Their density-of-states mass, with all bands and valleys, is 16.5 mₑ. At the edge's own wavevector, the next band lies 0.09 eV lower. Among the states within 0.1 eV of the edge, that vertical distance falls to zero.", "The remaining notes are on the crystal's structure and ground state.", "Its volume ends 8% smaller than in the measured structure from which it began. The calculation leaves out thermal and zero-point expansion."], "on_the_method": {"known_error": "We have no test on crystals of molecules or on bands as narrow as its electrons' and holes', whose masses depend strongly on the functional, and whose real carriers often hop as small polarons."}}, "run_times": {"this_property": ["r²SCAN+rVV10 single point with band energies, 5 runs (46 atoms, 18 k-points): from 14 s (bands at 2 k-points) to 1.8 min (bands at 320 k-points) on 16 vCPUs (Intel Xeon), summing to 4.9 min.", "BoltzTraP2, band interpolation and Boltzmann transport (46 atoms, 8 bands, 321 irreducible k-points): 7 s on 4 vCPUs (Intel Xeon).", "Together these used 79 vCPU-minutes."]}}